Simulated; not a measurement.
{"formula": "Cs2Tl2CaCl6", "space_group": "C2/m", "property": "relaxed structure and formation energy", "method": {"name": "r²SCAN+rVV10", "program": "our DFT code"}, "notes": ["A learned potential took the relaxation's first steps, and DFT finished it. No distortion of lower symmetry was looked for, except any that an order of spins or orbitals brings, so the crystal may be unstable against one.", "The values with spin–orbit coupling rest on a further run, with no atom moved. All the others leave it out. In our tests on six compounds, our DFT code and VASP differed by 0.01 eV per atom on average in the coupling's effect on the formation energy.", "The hull is built from a list of measured and predicted phases of these elements, in the same method. Most of those were relaxed by a learned potential and then loosely by DFT, which in a few left the potential's cell as it was.", "Without spin–orbit coupling, which lowers free atoms of Tl, Pb, Bi and Po, the cohesive energy is too high.", "A label such as Cl1 counts that element's sites, in the structure's order.", "The formation energy is relative to bcc Cs, hcp Tl, fcc Ca and Cl₂ molecules.", "Our list of phases has no other structure of this formula, so none was compared.", "Without spin–orbit coupling, the gap in r²SCAN+rVV10 of a halide of Tl or Pb is typically about 10% too narrow.", "With spin–orbit coupling a gap in r²SCAN+rVV10 is usually too narrow, so it needn't be nearer the real one than the gap without."], "structure": {"cell": {"a": 8.622, "b": 13.536, "c": 7.108, "beta": 111.61}, "sites": [["Cs", "4g", 0, 0.3483, 0], ["Tl", "4h", 0, 0.1805, 0.5], ["Ca", "2a", 0, 0, 0], ["Cl", "4i", 0.1741, 0, 0.7472], ["Cl", "8j", 0.211, 0.144, 0.2307]], "relaxed_in": "r²SCAN+rVV10", "before_relaxation": {"source": "a calculated one from the Alexandria database", "space_group": "C2/m", "cell": {"a": 8.628, "b": 13.857, "c": 7.604, "beta": 108.53}, "sites": [["Cs", "4g", 0, 0.3446, 0], ["Tl", "4h", 0, 0.1652, 0.5], ["Ca", "2a", 0, 0, 0], ["Cl", "4i", 0.182, 0, 0.7554], ["Cl", "8j", 0.1986, 0.1428, 0.2161]]}}, "values": {"formation_energy_eV_per_atom": -2.015, "energy_above_hull_meV_per_atom": 76, "cohesive_energy_eV_per_atom": 3.5, "band_gap_eV": 4.21, "gap_is_direct": false, "least_direct_gap_eV": 4.26, "density_g_per_cm3": 3.99, "volume_Å3_per_atom": 35.06, "magnetic_order": "none", "formation_energy_with_spin_orbit_eV_per_atom": -1.983, "band_gap_with_spin_orbit_eV": 3.94, "least_direct_gap_with_spin_orbit_eV": 3.99, "dimensions_of_bonding": 3, "is_polar": false, "nearest_neighbours_Å": {"Ca–Cl": 2.73, "Tl–Cl": 3.06, "Cs–Cl": 3.38}, "neighbours": {"Cs": "6 Cl (2 at 3.38, 2 at 3.41 and 2 at 3.45 Å)", "Tl": "6 Cl (2 at 3.06, 2 at 3.13 and 2 at 3.46 Å)", "Ca": "6 Cl (2 at 2.73 and 4 at 2.76 Å) [CaCl₆ octahedron]", "Cl1": "1 Ca at 2.73 Å, 2 Tl at 3.06 Å and 2 Cs at 3.41 Å", "Cl2": "1 Ca at 2.76 Å, 2 Tl at 3.13 and 3.46 Å and 2 Cs at 3.38 and 3.45 Å"}, "lowest_mixture_of_other_formulas": [{"formula": "CsCaCl3", "space_group": "Pm-3m", "share_of_atoms": 0.455, "formation_energy_eV_per_atom": -2.691, "structure_is_from": "the Materials Project"}, {"formula": "TlCl", "space_group": "Pm-3m", "share_of_atoms": 0.364, "formation_energy_eV_per_atom": -1.214, "structure_is_from": "the Materials Project"}, {"formula": "CsCl", "space_group": "Pm-3m", "share_of_atoms": 0.182, "formation_energy_eV_per_atom": -2.341, "structure_is_from": "the Materials Project"}], "energy_above_that_mixture_meV_per_atom": 76}, "notes_on_the_results": {"notes": ["Through its 6 Cl, Tl shares edges with 3 Tl and 2 Ca, and corners with 2 Ca. Through its 6 Cl, Ca shares edges with 4 Tl, and corners with 4 Tl. That count leaves out Cs.", "No moments survive from a start with parallel spins.", "The band gap is indirect, from the zone-boundary point k = (0.5, 0.5, 0) to the zone-boundary point k = (0, 0, 0.5). The least direct gap lies at a point near k = (0.56, 0.03, 0). Here k is in the reciprocal axes of the conventional cell."], "on_the_method": {"known_error": "On compounds with a large volume per atom in our tests, it missed measured formation enthalpies by 0.06 eV per atom and volumes by 1.7% on average. Its competing phases and elements may have used any of our builds. Put on one zero, their energies agreed within 0.13 meV per atom in nine of ten, but about one magnetic run in fifty ended in another state."}}, "run_times": {"relaxation_and_ground_state": ["The learned potential PET-MAD, first guess at the structure, which DFT may not use (11 atoms): 12 s on 4 vCPUs (Intel Xeon).", "Our DFT code, r²SCAN+rVV10 single point, 2 runs (11 atoms, 3×3×3 k-mesh): 10 s and 17 s (spin-polarised) on 4 vCPUs (Intel Xeon).", "Our DFT code, r²SCAN+rVV10 relaxation, 3 runs (11 atoms): from 6 s (24 k-points, 2 steps) to 16 s (3×3×3 k-mesh, 7 steps) on 16 vCPUs (Intel Xeon), summing to 28 s.", "Our DFT code, r²SCAN+rVV10 single point with band energies, 3 runs (11 atoms, 24 k-points): from 9 s (bands at 53 k-points) to 28 s (bands at 80 k-points) on 16 vCPUs (Intel Xeon), summing to 47 s.", "Our DFT code, r²SCAN+rVV10+SOC single point with band energies, 2 runs (11 atoms, 3×3×3 k-mesh): 17 s (with a search for the band edges over many further k-points) and 18 s (bands at 12 k-points) on 16 vCPUs (Intel Xeon).", "Together these used 32 vCPU-minutes."]}}